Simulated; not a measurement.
{"formula": "Y4Te3S", "space_group": "R-3m", "property": "optical response and colour of a metal", "method": {"name": "r²SCAN+rVV10", "program": "dft", "known_error": "In our tests on 21 metals, its reflectance near 633 nm missed the measured one by 4 percentage points in the median, but by 19 to 28 in copper, TiN and AuAl₂, and in an earlier test by 38 in VN."}, "notes": ["The spectrum is that of independent particles, without local fields or spin–orbit coupling. The free electrons' damping isn't calculated, but taken as 0.1 eV. The transitions between bands are smeared by 0.1 eV, and their lifetimes, which would smooth peaks and dips, are left out.", "A reflectance is a flat surface's at normal incidence, and the colour is that of its mirror reflection in daylight. They and ε are means over polarisations. The film is free-standing and has that mean ε, and the sunlight is AM1.5G. The sphere is far smaller than the wavelength, and a value for a range is a mean over photon energy. The dip is the lowest clear local minimum from 390 to 750 nm, and its place is only rough.", "The lowest plasmon is taken as the first energy at which ε₁ rises through zero with an ε₂ under 2, or under 5 if that zero is sharp. The strongest peak of energy loss can lie far higher. Over 8 eV ε₁ often grazes zero, so the plasmon can be many eV wide, and another zero could have counted. Its energy hasn't been tested against measurement."], "values": {"unscreened_plasma_energy_of_free_electrons_eV": 2.76, "least_unscreened_plasma_energy_over_polarisations_eV": 2.07, "polarisation_of_plasmon_and_onset": "across c", "lowest_plasmon_eV": 16.29, "interband_onset_eV": null, "reflectance_percent": {"450 nm": 18, "550 nm": 26, "633 nm": 52, "650 nm": 57}, "permittivity_at_633_nm": {"ε1": -3.1, "ε2": 3.5}, "dip_in_reflectance": {"wavelength_nm": 480, "reflectance_percent": 16}, "interband_ε2": {"0.5 eV": 52, "0.75 eV": 22, "1 eV": 38, "1.25 eV": 17, "1.5 eV": 8.3, "2 eV": 3.2, "3 eV": 3.6, "5 eV": 7.8}, "plasmonic_quality_−ε1/ε2_at_633_nm": 0.88, "colour_CIELAB": {"L*": 61, "a*": 20, "b*": 21, "C*": 29}, "sunlight_absorbed_by_an_opaque_piece_percent": 45, "daylight_through_a_10_nm_film_percent": 72, "width_of_hyperbolic_range_eV": 0.24, "absorption_of_a_small_sphere_in_water_um2_per_um3": {"400 to 700 nm": 31, "700 to 1350 nm": 8.8}, "mean_interband_ε2_from_800_to_2500_nm": 25}, "structure": {"cell": {"a": 4.187, "c": 42.46}, "sites": [["Y", "6c", 0, 0, 0.1349], ["Y", "6c", 0, 0, 0.3755], ["Te", "3a", 0, 0, 0], ["Te", "6c", 0, 0, 0.2456], ["S", "3b", 0, 0, 0.5]], "relaxed_in": "r²SCAN+rVV10", "starting_structure": "a calculated one from the Alexandria database"}, "ground_state": {"method": "r²SCAN+rVV10", "program": "dft", "energy_above_hull_meV_per_atom": 55, "magnetic_order": "none"}, "notes_on_the_results": {"notes": ["The free electrons' plasma energy is 2.76 eV (3.1 across c and 2.1 along c). The plasmon is given for light polarised across c, where the crystal conducts best. That polarisation's ε₁ first rises through zero at 2.32 eV, but with an ε₂ of 2.4 that is too damped to count as a plasmon. With such a loss a zero counts only if its width is under a fifth of its energy, and this one's width is 0.58 eV. The lowest zero that is sharp, or has little loss, is the plasmon at 16.29 eV. By axis, the lowest plasmons are: none under 8 eV (a zero at 2.32 eV is too damped) across c and 2.09 eV (a zero at 0.52 eV is too damped) along c.", "Up to 8 eV, the mean ε₂ of the transitions between bands has local peaks of 38 at 1.0 eV and 8.9 at 5.7 eV. For light polarised across c, the ε₂ of the transitions between bands is already over 1 at 0.3 eV, the lowest energy that is looked at, so no onset is given. A clear window, in which it stays under 1 just above the plasmon, is looked for only where the plasmon lies under 5 eV.", "Between 0.5 and 5 eV, a small sphere of it in water absorbs with its most prominent peak at 1.97 eV, where its cross-section for each volume is 60 μm² per μm³ and ε is −2.6 + 3.2i for the polarisation that absorbs most. The sphere's plasmon needs ε₁ near −3.5 and a small ε₂.", "From 0.66 eV to 0.90 eV the crystal is hyperbolic: ε₁ is negative for one polarisation and positive for another, and in both larger in size than ε₂. The loss matters least at 0.72 eV, where ε is −43 + 29i across c and 23 + 16i along c. Its lower end is set by the positive ε₁, and just beyond it ε is 15 + 15i along c. Its upper end is set by the negative ε₁, and just beyond it ε is −24 + 25i across c."]}, "run_times": {"this_property": ["r²SCAN+rVV10 single point with independent-particle optics (8 atoms, 289 k-points, 130 bands, k·p interpolation between the k-points): 47 s on 4 vCPUs (AMD EPYC)."]}}